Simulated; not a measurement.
{"formula": "BaPt2BiSb", "space_group": "P2_1/m", "property": "band gap", "method": {"name": "HSE06, without phonons or spin–orbit coupling", "program": "dft", "known_error": "In our tests HSE06 closed several narrow gaps, of up to 0.3 eV, and an optical one of 0.75 eV. A zero can also be false where the real crystal has a lower symmetry."}, "values": {"band_gap_eV": 0.0, "band_gap_with_spin_orbit_eV": null}, "structure": {"cell": {"a": 4.955, "b": 4.802, "c": 10.543, "beta": 92.17}, "sites": [["Ba", "2e", 0.2363, 0.25, 0.2487], ["Pt", "2e", 0.2568, 0.25, 0.6088], ["Pt", "2e", 0.8218, 0.25, 0.0025], ["Bi", "2e", 0.3039, 0.25, 0.8781], ["Sb", "2e", 0.7494, 0.25, 0.5034]], "relaxed_in": "r²SCAN+rVV10", "starting_structure": "a calculated one from the Open Quantum Materials Database"}, "ground_state": {"method": "r²SCAN+rVV10", "program": "dft", "energy_above_hull_meV_per_atom": 21, "band_gap_eV": 0.0, "band_gap_with_spin_orbit_eV": 0.0, "magnetic_order": "none"}, "notes_on_the_results": {"notes": ["HSE06 with spin–orbit coupling wasn't run, since so plain a metal would have no gap with it either.", "The remaining notes are on the crystal's structure and ground state.", "The crystal lies 21 meV per atom above another structure of this formula, one from OQMD in space group P2_1/m too but with its atoms arranged differently."]}, "run_times": {"this_property": ["HSE06 single point with band energies (10 atoms, 64 k-points, bands at 8 k-points): 27 s on 16 vCPUs (AMD EPYC)."]}}